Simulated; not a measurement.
{"formula": "Mg2Pd3Sn2", "space_group": "R3m", "property": "electric field gradients and quadrupole couplings", "method": {"name": "r²SCAN", "program": "our DFT code", "known_error": "In our tests on 74 crystals, 83 quadrupole couplings of various elements lay typically 10% from the measured ones, and within 25% four times in five, though small ones can be far off."}, "notes": ["The gradients are for atoms at rest. Vzz is the tensor's principal value of largest size. A coupling is the size of eQVzz/h, for the isotope's tabulated quadrupole moment Q (Stone, IAEA, INDC(NDS)-0833, 2021). A site's number counts its element's sites in the structure's order.", "Spin–orbit coupling is left out, which can move the gradients at and beside Sn. In our tests it moved some heavy elements' by next to nothing, and Bi's in Bi₂Se₃ by over half."], "caution": "Some of these results are doubtful; see the notes after them.", "values": {"sites": {"Mg1": {"Vzz_1e21_V_per_m2": -1.35, "asymmetry": 0.0, "Vzz_axis": "along c (towards a neighbouring Pd)", "isotope": "25Mg", "quadrupole_coupling_size_MHz": 6.51, "highest_NQR_line_MHz": 1.95}, "Mg2": {"Vzz_1e21_V_per_m2": 1.34, "asymmetry": 0.0, "Vzz_axis": "along c (towards a neighbouring Pd)", "isotope": "25Mg", "quadrupole_coupling_size_MHz": 6.43, "highest_NQR_line_MHz": 1.93}, "Pd1": {"Vzz_1e21_V_per_m2": 0.75, "asymmetry": 0.0, "isotope": "105Pd", "quadrupole_coupling_size_MHz": 12.0, "highest_NQR_line_MHz": 3.61}, "Pd2": {"Vzz_1e21_V_per_m2": -1.63, "asymmetry": 0.0, "isotope": "105Pd", "quadrupole_coupling_size_MHz": 26.1, "highest_NQR_line_MHz": 7.82}, "Pd3": {"Vzz_1e21_V_per_m2": 1.51, "asymmetry": 0.0, "isotope": "105Pd", "quadrupole_coupling_size_MHz": 24.0, "highest_NQR_line_MHz": 7.21}, "Sn1": {"Vzz_1e21_V_per_m2": 6.86, "asymmetry": 0.0}, "Sn2": {"Vzz_1e21_V_per_m2": -6.89, "asymmetry": 0.0}}}, "structure": {"cell": {"a": 4.522, "c": 21.829}, "sites": [["Mg", "3a", 0, 0, 0], ["Mg", "3a", 0, 0, 0.4902], ["Pd", "3a", 0, 0, 0.1234], ["Pd", "3a", 0, 0, 0.6184], ["Pd", "3a", 0, 0, 0.8713], ["Sn", "3a", 0, 0, 0.2494], ["Sn", "3a", 0, 0, 0.7434]], "relaxed_in": "r²SCAN", "starting_structure": "a calculated one from the Open Quantum Materials Database"}, "ground_state": {"method": "r²SCAN", "program": "our DFT code", "energy_above_hull_meV_per_atom": 0, "magnetic_order": "none"}, "notes_on_the_results": {"notes": ["The gradient at Pd1, Pd2 and Pd3 is what is left of large parts that cancel. In our repeats of gradients over 0.3 × 10²¹ V/m² that passed our other checks, our DFT code's and VASP's sizes differed by over a quarter at 3 of 36 sites of Pd and 12 of 55 of Pt.", "At Pd1, Pd2, Pd3, Sn1 and Sn2, a coarser mesh of k-points may change the gradient by up to a quarter, or by 0.04 × 10²¹ V/m² where it is small."]}, "run_times": {"this_property": ["Our DFT code, r²SCAN single point with electric field gradients (7 atoms, 2,916 k-points): 14 s on 16 vCPUs (AMD EPYC).", "Our DFT code, r²SCAN single point with electric field gradients (7 atoms, 1,372 k-points): 26 s on 4 vCPUs (AMD EPYC).", "Together these used 5.5 vCPU-minutes."]}}